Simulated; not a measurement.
{"series": "Ions by the loss of Me from LaMeₙ, in the gas", "what_changes": "the number of Me ligands, n", "about": "These values are gathered from the members' own records, and the series may have further members that aren't given here. A pair of members is compared in the methods that have both. The methods disagree on it if two put it in opposite orders, each by more than any stated margin, and it's otherwise too close to tell if one is within that margin. Signs are counted likewise. A percentage is null where the mean size is within the margin. Agreement between methods doesn't show that they're right.", "quantities": [{"quantity": "the threshold at 0 K of dissociative attachment, with the electron on what is lost, in eV", "methods_and_checks": ["A threshold is the least energy that an electron has to bring for the parts at rest, with no barrier or resonance calculated, and a negative one means that the step gives out energy. Single points in PySCF, in a triple-zeta basis with diffuse functions (quadruple zeta for CCSD(T)), on ωB97X-D3(BJ) structures, with a shared spin–orbit shift and, unless the value is vertical, zero-point energy. A member may never have been made. Each ion has the lowest form that any start reached. Other isomers weren't searched for, and may lie lower. Thresholds of attachment aren't checked against measurements."], "members": [{"member": "e⁻ + LaMe → La + CH3⁻", "note": "In the reference determinant of CCSD(T), La is a mixture of spins (⟨S²⟩ is 1.19, against 0.75 for a pure doublet), which makes CCSD(T) and B2GP-PLYP-D3(BJ) less sure. One determinant may give only part of the spin–orbit lowering of the free La, so thresholds that produce it may be too high.", "ωB97M-V": 2.62, "PBE0-D3(BJ)": 2.7, "r²SCAN-D4": 2.6, "B2GP-PLYP-D3(BJ)": 2.71, "CCSD(T)": 2.6}, {"member": "e⁻ + LaMe2 → LaMe + CH3⁻", "ωB97M-V": 2.46, "PBE0-D3(BJ)": 2.62, "r²SCAN-D4": 2.54, "B2GP-PLYP-D3(BJ)": 2.55, "CCSD(T)": 2.34}, {"member": "e⁻ + LaMe3 → LaMe2 + CH3⁻", "ωB97M-V": 2.77, "PBE0-D3(BJ)": 2.72, "r²SCAN-D4": 2.63, "B2GP-PLYP-D3(BJ)": 2.68, "CCSD(T)": 2.65}], "agreement": {"margin": 0.05, "all methods": {"on_each_member's_sign": {"agree": 3, "disagree": 0}, "on_each_pair's_order": {"agree": 2, "disagree": 0, "too_close_to_tell": 1}}, "PBE0-D3(BJ) against ωB97M-V": {"on_each_member's_sign": {"agree": 3, "disagree": 0}, "on_each_pair's_order": {"agree": 2, "disagree": 0, "too_close_to_tell": 1}, "mean_difference": 0.0633, "mean_absolute_difference_as_percent_of_the_mean_size": 3.7, "mean_absolute_difference_in_changes_between_members_as_percent_of_their_mean_size": 67.7}, "r²SCAN-D4 against ωB97M-V": {"on_each_member's_sign": {"agree": 3, "disagree": 0}, "on_each_pair's_order": {"agree": 2, "disagree": 0, "too_close_to_tell": 1}, "mean_difference": -0.0267, "mean_absolute_difference_as_percent_of_the_mean_size": 3.1, "mean_absolute_difference_in_changes_between_members_as_percent_of_their_mean_size": 71.0}, "B2GP-PLYP-D3(BJ) against ωB97M-V": {"on_each_member's_sign": {"agree": 3, "disagree": 0}, "on_each_pair's_order": {"agree": 2, "disagree": 0, "too_close_to_tell": 1}, "mean_difference": 0.03, "mean_absolute_difference_as_percent_of_the_mean_size": 3.4, "mean_absolute_difference_in_changes_between_members_as_percent_of_their_mean_size": 58.1}, "CCSD(T) against ωB97M-V": {"on_each_member's_sign": {"agree": 3, "disagree": 0}, "on_each_pair's_order": {"agree": 2, "disagree": 0, "too_close_to_tell": 1}, "mean_difference": -0.0867, "mean_absolute_difference_as_percent_of_the_mean_size": 3.3, "mean_absolute_difference_in_changes_between_members_as_percent_of_their_mean_size": 32.3}}}, {"quantity": "the threshold at 0 K of dissociative ionisation, in eV", "methods_and_checks": ["A threshold is the least energy that an electron has to bring for the parts at rest, with no barrier or resonance calculated, and a negative one means that the step gives out energy. Single points in PySCF, in a triple-zeta basis with diffuse functions (quadruple zeta for CCSD(T)), on ωB97X-D3(BJ) structures, with a shared spin–orbit shift and, unless the value is vertical, zero-point energy. A member may never have been made. Each ion has the lowest form that any start reached. Other isomers weren't searched for, and may lie lower. The check that follows covers only the members that are marked as within it. On 16 measured thresholds of dissociative ionisation (of halomethanes, three hydrides and three carbonyls), ωB97M-V is off by a mean of 0.25 eV (2.1%), which passes the limit of 3% that was set beforehand, as do its trends."], "members": [{"member": "e⁻ + LaMe → La⁺ + CH3 + 2 e⁻", "note": "One determinant may give only part of the spin–orbit lowering of the free La⁺, so thresholds that produce it may be too high.", "ωB97M-V": 8.17, "PBE0-D3(BJ)": 8.12, "r²SCAN-D4": 8.0, "B2GP-PLYP-D3(BJ)": 8.26, "CCSD(T)": 8.33}, {"member": "e⁻ + LaMe2 → LaMe⁺ + CH3 + 2 e⁻", "ωB97M-V": 7.86, "PBE0-D3(BJ)": 7.91, "r²SCAN-D4": 7.81, "B2GP-PLYP-D3(BJ)": 7.95, "CCSD(T)": 7.95}, {"member": "e⁻ + LaMe3 → LaMe2⁺ + CH3 + 2 e⁻", "ωB97M-V": 7.93, "PBE0-D3(BJ)": 7.85, "r²SCAN-D4": 7.7, "B2GP-PLYP-D3(BJ)": 7.87, "CCSD(T)": 7.91}], "agreement": {"margin": 0.05, "all methods": {"on_each_member's_sign": {"agree": 3, "disagree": 0}, "on_each_pair's_order": {"agree": 2, "disagree": 1}}, "PBE0-D3(BJ) against ωB97M-V": {"on_each_member's_sign": {"agree": 3, "disagree": 0}, "on_each_pair's_order": {"agree": 2, "disagree": 1}, "mean_difference": -0.0267, "mean_absolute_difference_as_percent_of_the_mean_size": 0.8, "mean_absolute_difference_in_changes_between_members_as_percent_of_their_mean_size": 41.9}, "r²SCAN-D4 against ωB97M-V": {"on_each_member's_sign": {"agree": 3, "disagree": 0}, "on_each_pair's_order": {"agree": 2, "disagree": 1}, "mean_difference": -0.15, "mean_absolute_difference_as_percent_of_the_mean_size": 1.9, "mean_absolute_difference_in_changes_between_members_as_percent_of_their_mean_size": 58.1}, "B2GP-PLYP-D3(BJ) against ωB97M-V": {"on_each_member's_sign": {"agree": 3, "disagree": 0}, "on_each_pair's_order": {"agree": 2, "disagree": 1}, "mean_difference": 0.04, "mean_absolute_difference_as_percent_of_the_mean_size": 1.0, "mean_absolute_difference_in_changes_between_members_as_percent_of_their_mean_size": 48.4}, "CCSD(T) against ωB97M-V": {"on_each_member's_sign": {"agree": 3, "disagree": 0}, "on_each_pair's_order": {"agree": 2, "disagree": 0, "too_close_to_tell": 1}, "mean_difference": 0.0767, "mean_absolute_difference_as_percent_of_the_mean_size": 1.1, "mean_absolute_difference_in_changes_between_members_as_percent_of_their_mean_size": 58.1}}}, {"quantity": "the threshold at 0 K of dissociative attachment, with the electron on what remains, in eV", "methods_and_checks": ["A threshold is the least energy that an electron has to bring for the parts at rest, with no barrier or resonance calculated, and a negative one means that the step gives out energy. Single points in PySCF, in a triple-zeta basis with diffuse functions (quadruple zeta for CCSD(T)), on ωB97X-D3(BJ) structures, with a shared spin–orbit shift and, unless the value is vertical, zero-point energy. A member may never have been made. Each ion has the lowest form that any start reached. Other isomers weren't searched for, and may lie lower. Thresholds of attachment aren't checked against measurements."], "members": [{"member": "e⁻ + LaMe → La⁻ + CH3", "note": "One determinant may give only part of the spin–orbit lowering of the free La⁻, so thresholds that produce it may be too high.", "ωB97M-V": 2.45, "PBE0-D3(BJ)": 2.21, "r²SCAN-D4": 2.05, "B2GP-PLYP-D3(BJ)": 2.37, "CCSD(T)": 2.26}, {"member": "e⁻ + LaMe2 → LaMe⁻ + CH3", "note": "In the reference determinant of B2GP-PLYP-D3(BJ), LaMe⁻ is a mixture of spins (⟨S²⟩ is 0.97, against 0.75 for a pure doublet), which makes B2GP-PLYP-D3(BJ) less sure.", "ωB97M-V": 1.98, "PBE0-D3(BJ)": 1.92, "r²SCAN-D4": 1.78, "B2GP-PLYP-D3(BJ)": 1.97, "CCSD(T)": 1.74}, {"member": "e⁻ + LaMe3 → LaMe2⁻ + CH3", "ωB97M-V": 2.01, "PBE0-D3(BJ)": 1.93, "r²SCAN-D4": 1.91, "B2GP-PLYP-D3(BJ)": 1.83, "CCSD(T)": 1.69}], "agreement": {"margin": 0.05, "all methods": {"on_each_member's_sign": {"agree": 3, "disagree": 0}, "on_each_pair's_order": {"agree": 2, "disagree": 1}}, "PBE0-D3(BJ) against ωB97M-V": {"on_each_member's_sign": {"agree": 3, "disagree": 0}, "on_each_pair's_order": {"agree": 2, "disagree": 0, "too_close_to_tell": 1}, "mean_difference": -0.127, "mean_absolute_difference_as_percent_of_the_mean_size": 5.9, "mean_absolute_difference_in_changes_between_members_as_percent_of_their_mean_size": 38.3}, "r²SCAN-D4 against ωB97M-V": {"on_each_member's_sign": {"agree": 3, "disagree": 0}, "on_each_pair's_order": {"agree": 2, "disagree": 0, "too_close_to_tell": 1}, "mean_difference": -0.233, "mean_absolute_difference_as_percent_of_the_mean_size": 10.9, "mean_absolute_difference_in_changes_between_members_as_percent_of_their_mean_size": 63.8}, "B2GP-PLYP-D3(BJ) against ωB97M-V": {"on_each_member's_sign": {"agree": 3, "disagree": 0}, "on_each_pair's_order": {"agree": 2, "disagree": 0, "too_close_to_tell": 1}, "mean_difference": -0.09, "mean_absolute_difference_as_percent_of_the_mean_size": 4.2, "mean_absolute_difference_in_changes_between_members_as_percent_of_their_mean_size": 36.2}, "CCSD(T) against ωB97M-V": {"on_each_member's_sign": {"agree": 3, "disagree": 0}, "on_each_pair's_order": {"agree": 2, "disagree": 0, "too_close_to_tell": 1}, "mean_difference": -0.25, "mean_absolute_difference_as_percent_of_the_mean_size": 11.6, "mean_absolute_difference_in_changes_between_members_as_percent_of_their_mean_size": 27.7}}}]}